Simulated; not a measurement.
{"formula": "Sc4ZrAu5", "space_group": "Pmmm", "property": "relaxed structure and formation energy", "method": {"name": "r²SCAN", "program": "our DFT code", "known_error": "On alloys and other crystals with few anions or none in our tests, it missed measured formation enthalpies by 0.05 eV per atom and volumes by 1.5% on average. Its competing phases and elements may have used any of our builds. Put on one zero, their energies agreed within 0.13 meV per atom in nine of ten, but about one magnetic run in fifty ended in another state."}, "notes": ["A learned potential took the relaxation's first steps, and DFT finished it. No distortion of lower symmetry was looked for, except any that an order of spins or orbitals brings, so the crystal may be unstable against one.", "The values with spin–orbit coupling rest on a further run, with no atom moved and the spins started along c. All the others leave it out. In our tests on six compounds, our DFT code and VASP differed by 0.01 eV per atom on average in the coupling's effect on the formation energy.", "The hull is built from a list of measured and predicted phases of these elements, in the same method. Most of those were relaxed by a learned potential and then loosely by DFT, which in a few left the potential's cell as it was.", "In our tests the cohesive energies of 22 transition metals missed by 0.4 eV per atom on average, and a compound carries its elements' errors in proportion.", "The states at the Fermi level are averaged over about 0.1 eV.", "A label such as Sc1 counts that element's sites, in the structure's order.", "The formation energy is relative to hcp Sc (ferromagnetic in r²SCAN, unlike the real metal; the moments lower that metal by about 40 meV per Sc atom), ω-Zr (lower in r²SCAN than its usual form) and fcc Au.", "Our list of phases has no other structure of this formula, so none was compared.", "r²SCAN can give a metal moments that are too large, or that the real one lacks, and can choose the wrong order."], "caution": "Some of these results are doubtful; see the notes after them.", "structure": {"cell": {"a": 3.373, "b": 6.769, "c": 17.057}, "sites": [["Sc", "4u", 0, 0.2403, 0.2018], ["Sc", "4u", 0, 0.2536, 0.4007], ["Zr", "2m", 0, 0.2726, 0], ["Au", "1d", 0.5, 0, 0.5], ["Au", "1h", 0.5, 0.5, 0.5], ["Au", "2s", 0.5, 0, 0.0924], ["Au", "2s", 0.5, 0, 0.3084], ["Au", "2t", 0.5, 0.5, 0.1165], ["Au", "2t", 0.5, 0.5, 0.2959]], "relaxed_in": "r²SCAN", "before_relaxation": {"source": "a calculated one from the Alexandria database", "space_group": "P4/mmm", "cell": {"a": 3.375, "c": 17.387}, "sites": [["Sc", "2g", 0, 0, 0.2028], ["Sc", "2g", 0, 0, 0.4008], ["Zr", "1a", 0, 0, 0], ["Au", "1d", 0.5, 0.5, 0.5], ["Au", "2h", 0.5, 0.5, 0.1065], ["Au", "2h", 0.5, 0.5, 0.3017]]}}, "values": {"formation_energy_eV_per_atom": -0.791, "energy_above_hull_meV_per_atom": 18, "cohesive_energy_eV_per_atom": 4.68, "band_gap_eV": 0.0, "states_at_fermi_level_per_eV_per_atom": 0.56, "unenhanced_sommerfeld_coefficient_mJ_per_K2_per_mol_of_atoms": 1.32, "density_g_per_cm3": 10.71, "volume_Å3_per_atom": 19.47, "magnetic_order": "ferromagnetic", "kind_of_order_is_decided_in_this_method": false, "net_moment_μB_per_formula_unit": 0.79, "formation_energy_with_spin_orbit_eV_per_atom": -0.825, "band_gap_with_spin_orbit_eV": 0.0, "states_at_fermi_level_with_spin_orbit_per_eV_per_atom": 0.61, "dimensions_of_bonding": 3, "is_polar": false, "nearest_neighbours_Å": {"Sc–Au": 2.84, "Zr–Au": 2.96}, "neighbours": {"Sc1": "8 Au at 2.84 to 3.00 Å, 5 Sc at 3.25 to 3.52 Å and 1 Zr at 3.45 Å", "Sc2": "8 Au at 2.88 to 2.97 Å and 6 Sc at 3.34 to 3.43 Å", "Zr": "8 Au (4 at 2.96 and 4 at 3.03 Å), 4 Zr (1 at 3.08, 2 at 3.37 and 1 at 3.69 Å) and 2 Sc at 3.45 Å", "Au1 and Au6": "8 Sc at 2.92 to 2.97 Å and 6 Au at 3.06 to 3.48 Å", "Au2": "8 Sc at 2.91 Å and 6 Au (2 at 3.37, 2 at 3.38 and 2 at 3.48 Å)", "Au3": "4 Zr at 2.96 Å, 4 Sc at 3.00 Å and 5 Au (1 at 3.15, 2 at 3.37 and 2 at 3.41 Å)", "Au4": "8 Sc (4 at 2.88 and 4 at 2.97 Å) and 5 Au (1 at 3.27, 2 at 3.37 and 2 at 3.39 Å)", "Au5": "4 Sc at 2.84 Å, 4 Zr at 3.03 Å and 5 Au (1 at 3.06, 2 at 3.37 and 2 at 3.41 Å)"}, "lowest_mixture_of_other_formulas": [{"formula": "Sc3ZrAu4", "space_group": "Cm", "share_of_atoms": 0.8, "formation_energy_eV_per_atom": -0.795, "structure_is_from": "our own calculations"}, {"formula": "ScAu", "space_group": "Cmcm", "share_of_atoms": 0.2, "formation_energy_eV_per_atom": -0.86, "structure_is_by_analogy": true}], "energy_above_that_mixture_meV_per_atom": 18}, "notes_on_the_results": {"notes": ["The crystal's relaxation began in space group P4/mmm with 10 atoms in the primitive cell, and didn't keep that symmetry.", "The ScAu in the mixture lies 5 meV per atom below a measured form, which is in space group Pm-3m (COD 1510291).", "The magnetic order is undecided, since the lowest states are too close to rank with confidence."]}, "run_times": {"relaxation_and_ground_state": ["The learned potential PET-MAD, first guess at the structure, which DFT may not use (10 atoms): 12 s on 4 vCPUs (AMD EPYC).", "Our DFT code, r²SCAN single point, 3 runs (10 atoms): from 12 s (256 k-points, light settings) to 27 s (256 k-points, spin-polarised, light settings) on 4 vCPUs (AMD EPYC), summing to 52 s.", "Our DFT code, r²SCAN single point, 14 runs (spin-polarised): from 9 s (10 atoms, 512 k-points, light settings) to 1.9 min (40 atoms, 128 k-points) on 16 vCPUs (AMD EPYC), summing to 11 min.", "Our DFT code, r²SCAN relaxation, 3 runs (spin-polarised): from 13 s (10 atoms, 256 k-points, 4 steps) to 3.8 min (40 atoms, 72 k-points, 7 steps) on 16 vCPUs (AMD EPYC), summing to 5.8 min.", "Our DFT code, r²SCAN single point, 2 runs (20 atoms, 128 k-points, spin-polarised, light settings): 23 to 42 s each on 16 vCPUs (AMD EPYC).", "Our DFT code, r²SCAN single point with band energies (20 atoms, 220 k-points, bands at 142 k-points, spin-polarised): 84 s on 16 vCPUs (AMD EPYC).", "Our DFT code, r²SCAN single point with density of states (20 atoms, 72 k-points, 576-point k-mesh for the density of states, spin-polarised): 51 s on 16 vCPUs (AMD EPYC).", "Our DFT code, r²SCAN+SOC single point with density of states (20 atoms, 72 k-points, 576-point k-mesh for the density of states): 2.7 min on 16 vCPUs (AMD EPYC).", "Together these used 6.1 vCPU-hours."]}}